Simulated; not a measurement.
{"formula": "Ba4Ce3O10", "space_group": "I4/mmm", "property": "band gap", "method": {"name": "HSE06, without phonons or spin–orbit coupling, but for the values that name the coupling", "program": "dft", "known_error": "In our three tests on gaps that end in an empty f level, HSE06 without spin–orbit coupling lay 0 to 1.1 eV above the measured optical gap."}, "notes": ["The change that spin–orbit coupling makes to the gap is from HSE06 made self-consistent with it.", "Coordinates of k are in the reciprocal axes of the conventional cell."], "values": {"band_gap_eV": 4.34, "gap_type": "indirect", "valence_top_at": "zone-boundary point k = (0, 0, 1)", "conduction_bottom_at": "zone-boundary point k = (0.5, 0.5, 0)", "least_direct_gap_eV": 4.42, "least_direct_gap_at": "zone-boundary point k = (0.5, 0.5, 0)", "band_gap_with_spin_orbit_eV": 4.04, "least_direct_gap_with_spin_orbit_eV": 4.23}, "structure": {"cell": {"a": 4.45, "c": 31.136}, "sites": [["Ba", "4e", 0, 0, 0.2954], ["Ba", "4e", 0, 0, 0.4297], ["Ce", "2a", 0, 0, 0], ["Ce", "4e", 0, 0, 0.143], ["O", "4c", 0, 0.5, 0], ["O", "4e", 0, 0, 0.0713], ["O", "4e", 0, 0, 0.2145], ["O", "8g", 0, 0.5, 0.1413]], "relaxed_in": "r²SCAN", "starting_structure": "a calculated one from the Alexandria database"}, "ground_state": {"method": "r²SCAN", "program": "dft", "energy_above_hull_meV_per_atom": 36, "band_gap_eV": 2.68, "magnetic_order": "none"}, "run_times": {"this_property": ["HSE06 single point with band energies (17 atoms, 25 k-points, bands at 5 k-points): 92 s on 16 vCPUs (AMD EPYC).", "r²SCAN+SOC single point with band energies (17 atoms, 25 k-points, with a search for the band edges over many further k-points): 5 s on one H100 GPU.", "HSE06+SOC single point with band energies (17 atoms, 25 k-points, bands at 2 k-points): 3.9 min on 32 vCPUs (AMD EPYC).", "Together these used 2.5 vCPU-hours and 5 s of an H100."]}}